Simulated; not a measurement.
{"formula": "CsBiS2", "space_group": "R-3m", "property": "relaxed structure and formation energy", "method": {"name": "r²SCAN+rVV10", "program": "dft"}, "notes": ["A learned potential took the relaxation's first steps, and DFT finished it. No distortion of lower symmetry was looked for, except any that an order of spins or orbitals brings, so the crystal may be unstable against one.", "The values with spin–orbit coupling rest on a further run, with no atom moved. All the others leave it out. In our tests on four compounds of Pb, formation energies lay 0.12 eV per atom below measured enthalpies on average without the coupling, and 0.03 below with it.", "The hull is built from a list of measured and predicted phases of these elements, in the same method. Most of those were relaxed by a learned potential and then loosely by DFT, which in a few left the potential's cell as it was.", "Without spin–orbit coupling, which lowers free atoms of Tl, Pb, Bi and Po, the cohesive energy is too high.", "The formation energy is relative to bcc Cs, rhombohedral Bi and orthorhombic S₈.", "Without spin–orbit coupling, the gap in r²SCAN+rVV10 of a compound of Pb, Bi or Po can be far wider than the real one, as it is in PbTe and Bi₂Te₃.", "With spin–orbit coupling a gap in r²SCAN+rVV10 is usually too narrow, so it needn't be nearer the real one than the gap without."], "values": {"formation_energy_eV_per_atom": -0.935, "energy_above_hull_meV_per_atom": 0, "cohesive_energy_eV_per_atom": 3.3, "band_gap_eV": 1.6, "gap_is_direct": false, "least_direct_gap_eV": 1.97, "density_g_per_cm3": 5.6, "volume_Å3_per_atom": 30.1, "magnetic_order": "none", "formation_energy_with_spin_orbit_eV_per_atom": -0.847, "band_gap_with_spin_orbit_eV": 1.09, "least_direct_gap_with_spin_orbit_eV": 1.45, "dimensions_of_bonding": 3, "is_polar": false, "nearest_neighbours_Å": {"Bi–S": 2.85, "Cs–S": 3.45}, "neighbours": {"Cs": "6 S at 3.45 Å", "Bi": "6 S at 2.85 Å [BiS₆ octahedron, angles 87 to 93°]", "S": "3 Bi at 2.85 Å and 3 Cs at 3.45 Å"}, "lowest_mixture_of_other_formulas": [{"formula": "Cs2Bi4S7", "space_group": "P2_1/m", "share_of_atoms": 0.65, "formation_energy_eV_per_atom": -0.772, "structure_is_by_analogy": true}, {"formula": "Cs3BiS3", "space_group": "P2_13", "share_of_atoms": 0.35, "formation_energy_eV_per_atom": -1.161, "structure_is_by_analogy": true}], "energy_above_that_mixture_meV_per_atom": -27}, "measured": ["Measured on CsBiS2 (β, CsSbS2 type, P21/c): band gap 1.43 eV.", "Measured on CsBiS2 (γ): band gap 1.1 eV."], "structure": {"cell": {"a": 4.153, "c": 24.18}, "sites": [["Cs", "3a", 0, 0, 0], ["Bi", "3b", 0, 0, 0.5], ["S", "6c", 0, 0, 0.2307]], "relaxed_in": "r²SCAN+rVV10", "before_relaxation": {"source": "a calculated one from the Alexandria database", "space_group": "R-3m", "cell": {"a": 4.228, "c": 24.259}, "sites": [["Cs", "3a", 0, 0, 0], ["Bi", "3b", 0, 0, 0.5], ["S", "6c", 0, 0, 0.2301]]}}, "notes_on_the_results": {"notes": ["Through its 6 S, Bi shares edges with 6 Bi. That count leaves out Cs.", "An estimate puts this formula's other structure higher. It rests on a stored DFT result in the DFT code's r²SCAN, shifted by a fit to the scale of the DFT code's r²SCAN+rVV10. Only the shift depends on a structure that a learned potential relaxed. The nearest is in space group P2_1/c, and is estimated to lie about 35 meV per atom higher.", "The relaxed crystal is itself among the listed phases, one built by analogy with a form of RbBiS₂.", "No moments survive from a start with parallel spins.", "The band gap is indirect, from a point near k = (0.24, 0.24, 1.5) to the zone-boundary point k = (0, 0, 1.5). The least direct gap lies at the zone-boundary point k = (0, 0, 1.5). Here k is in the reciprocal axes of the conventional cell."], "on_the_method": {"known_error": "On compounds with a large volume per atom in our tests, it missed measured formation enthalpies by 0.06 eV per atom and volumes by 1.7% on average. Its competing phases and elements may have used any of our builds. Put on one zero, their energies agreed within 0.13 meV per atom in nine of ten, but about one magnetic run in fifty ended in another state."}}, "run_times": {"relaxation_and_ground_state": ["The learned potential PET-MAD, first guess at the structure, which DFT may not use (4 atoms): 16 s on 4 vCPUs (AMD EPYC).", "r²SCAN+rVV10 single point, 3 runs (4 atoms): from 5 s (50 k-points) to 7 s (392 k-points) on 4 vCPUs (Intel Xeon), summing to 18 s.", "r²SCAN+rVV10 relaxation (4 atoms, 100 k-points, 4 steps): 8 s on 4 vCPUs (Intel Xeon).", "r²SCAN+rVV10 single point with band energies, 3 runs (4 atoms, 100 k-points): from 7 s (bands at 51 k-points) to 7 s (bands at 31 k-points) on 4 vCPUs (Intel Xeon), summing to 21 s.", "r²SCAN+rVV10+SOC single point with band energies (4 atoms, 50 k-points, bands at 10 k-points): 8 s on 4 vCPUs (Intel Xeon).", "r²SCAN+rVV10+SOC single point with band energies (4 atoms, 50 k-points, with a search for the band edges over many further k-points): 5 s on 16 vCPUs (Intel Xeon).", "Together these used 6.1 vCPU-minutes."]}}